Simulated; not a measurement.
{"property": "migration barrier of a dopant or an impurity", "host": "HfSiO4", "host_structure": "zircon-type", "guest": "V", "defect": "interstitial V", "charge": 2, "unpaired_electrons": 3, "choice_of_charge": "A rough first look in r²SCAN tried the charges +5, +4, +3 and +2. This one was taken as the lowest of those over part of the gap. It needn't be the stable one at a given Fermi level.", "definition": "The highest point of the lowest path that was found on which the guest can travel without end in at least one direction, counted from the defect's lowest form (a form is a relaxed local minimum), at a fixed charge and spin. As for diffusion in equilibrium, the path needn't pass through that form, though a guest that starts there has to get out of it first. The guest may take a host atom's site while that atom stays beside it (within 3.3 Å for the lowest form, unless the path has a lower one, and about 4.7 Å on the way, or 0.3 Å more in the larger cell). It leaves out the energy to form the defect, and any trapping at others.", "method": "Plane-wave PAW DFT in our DFT code, on the host's r²SCAN lattice, with the supercell fixed and all atoms free. Forms were relaxed from many starts and joined by climbing-image elastic bands, in r²SCAN at 420 eV, in 96 sites with one mean-value k-point. The search then went on from its low forms and hops in 324 sites with the Γ point. In all it took 127 relaxations and 73 bands in r²SCAN. r²SCAN's barrier is from single points on the deciding structures, at 520 eV with one mean-value k-point. HSE06's adds to each of those the change from r²SCAN to HSE06 in the 96-site cell, where both relaxed the forms and the bands. HSE06 had no search of its own. The number of unpaired electrons was held, and a path on which it changes could be lower. A charged cell has a uniform background, and no correction, which would nearly cancel in a barrier. There is no zero-point, thermal, spin–orbit or added dispersion term.", "known_errors": "Against measured barriers of interstitials, r²SCAN missed 13 in covalent semiconductors, mostly silicon, by 0.11 eV on average (at worst 0.75 too low); 5 of H, Li and He in TiO₂, SnO₂ and In₂O₃ by 0.42 eV on average (at worst 1.15 too low); and 10 loosely measured ones, most in nitrides, by 0.43 eV on average (at worst 1.15 too low). HSE06 did about as well. None was of a halogen or in HfO₂, ZrO₂ or Al₂O₃, and a measured barrier can include trapping or be along a harder direction. The search can miss a lower form or path. A second one, with other random starts and twice the effort, moved 3 of 97 barriers by over 0.1 eV. VASP, on the same structures, came within 0.02 eV of 18 r²SCAN barriers of closed-shell defects in hosts with a gap, on average, and 0.11 at worst.", "migration_barrier_eV": {"r2SCAN": 1.07, "HSE06": 1.06}, "r2SCAN_barrier_is_for_travel": "along [0 0 1]", "directions": {"about": "These are r²SCAN's as relaxed, and those by extent count from form A. Directions and planes are in the conventional cell, and stand for their equivalents, which together may span more dimensions than one path does. All but the lowest had a lighter search, and so are upper bounds.", "r2SCAN_barriers_by_extent_of_travel_eV": {"along [0 0 1]": 1.07, "in all three dimensions": 3.17}}, "path": {"about": "Structures and energies here are r²SCAN's as relaxed, before the final single points, and energies count from form A. A letter stands for all of a form's copies by symmetry, and a hop may be taken either way. Up to five of the lowest forms are listed, with those on the path. Other atoms than those named may lie well off their sites.", "forms": {"A": {"r2SCAN_energy_eV": 0.0, "is": "V between the sites. Nearest to the guest are 6 O at 1.98 to 2.12 Å."}, "B": {"r2SCAN_energy_eV": 2.84, "is": "V between the sites. Nearest to the guest are 6 O at 1.97 to 2.10 Å and 2 Si at 2.21 Å."}}, "hops": [{"hop": 1, "between": ["A", "A"], "largest_moves": "V by 1.5 Å", "r2SCAN_energies_along_it_eV": [0.0, 0.68, 1.07, 0.45, 0.0], "is_the_highest": true, "its_moments_or_occupations_change_on_the_way": true}], "a_sequence_of_hops_that_repeats": [1], "at_the_highest_saddle": "Nearest to the guest are 6 O at 1.96 to 2.41 Å."}, "other_spins_with_energies_over_this_lowest_form": [{"unpaired_electrons": 1, "lowest_form_eV": {"r2SCAN_in_the_smaller_cell": 0.74}, "top_of_its_path_eV": {"r2SCAN_in_the_smaller_cell": 1.27}}], "r2SCAN_as_relaxed_by_sites_in_the_supercell_eV": {"96": 1.12, "324": 1.07, "96, for the larger cell's form and saddle": 1.12}, "structures": {"about": "The cells are the host's r²SCAN ones. The atoms are those within 4.5 Å of the guest, in Å from it, as r²SCAN relaxed them. The saddle needn't lie beside the lowest form.", "space_group": "I4_1/amd (141)", "conventional_cell_ang": [[6.582, 0.0, 0.0], [0.0, 6.582, 0.0], [0.0, 0.0, 5.971]], "supercell_ang": [[-9.872, 9.872, 8.957], [9.872, -9.872, 8.957], [9.872, 9.872, -8.957]], "lowest_form": ["V 0.00 0.00 0.00", "O -1.93 -0.33 -0.30", "O 1.93 -0.33 0.30", "O 0.42 1.67 -1.16", "O -0.42 1.67 1.15", "O 0.39 -1.40 -1.54", "O -0.39 -1.40 1.55", "Si 1.81 -1.63 -0.75", "Si -1.81 -1.62 0.75", "Hf 1.80 1.89 0.80", "Hf -1.81 1.89 -0.81", "O 1.67 0.56 2.62", "O -1.67 0.56 -2.63", "Hf 1.72 -1.56 2.27", "Hf -1.72 -1.56 -2.27", "Si 1.66 1.75 -2.24", "Si -1.66 1.75 2.24", "O 1.76 -2.78 0.36", "O -1.76 -2.78 -0.36", "O 2.86 1.82 -1.15", "O -2.87 1.82 1.15", "O -1.67 0.52 3.29", "O 1.67 0.52 -3.29", "O 2.89 -1.62 -1.91", "O -2.89 -1.62 1.91", "O 1.63 3.87 0.33", "O -1.64 3.87 -0.33", "O 1.67 2.99 2.66", "O -1.67 2.99 -2.67", "O 3.79 1.80 1.18", "O -3.79 1.80 -1.18", "O 0.42 -1.52 4.09", "O -0.42 -1.52 -4.09", "Hf -1.69 -1.53 3.80", "Hf 1.69 -1.53 -3.80", "Si 1.65 1.75 3.73", "Si -1.65 1.75 -3.74", "O 3.75 -1.54 1.85", "O -3.76 -1.54 -1.85"], "highest_saddle": ["V 0.00 0.00 0.00", "O -1.84 0.58 -0.34", "O 0.58 -1.81 0.55", "O 1.75 0.46 -0.89", "O 0.48 1.66 1.06", "O -0.39 -1.42 -1.65", "O -1.45 -0.42 1.87", "Si 1.83 1.79 0.11", "Hf -1.82 -1.85 0.12", "Si -1.67 1.81 -1.42", "Hf 1.84 -1.73 -1.42", "Si 1.81 -1.67 1.63", "O -0.38 1.70 -2.40", "Hf -1.70 1.80 1.63", "O 1.73 -0.39 2.62", "O -1.63 2.97 -0.29", "O 2.98 -1.64 0.51", "O 1.77 2.93 -1.01", "Si -1.57 -1.56 -2.83", "O 2.95 1.75 1.23", "O 1.71 -0.40 -3.25", "O -2.82 -1.67 -1.79", "Si -1.55 -1.59 3.05", "Hf 1.71 1.71 -2.92", "O -1.65 -2.85 2.02", "O -0.38 1.68 3.46", "Hf 1.73 1.68 3.14", "O -1.58 -3.77 -0.32", "O -3.75 -1.62 0.54", "O -2.84 1.79 -2.52", "O 1.73 -3.73 -0.99", "O -1.60 -0.35 -3.91", "O -3.71 1.72 1.21", "O 1.79 -2.85 2.72", "O -0.34 -1.61 4.12"]}, "warnings_in_any_run_including_those_set_aside": {"cutoff_below_recommended": "The cutoff of 420 eV is below the recommended 500 eV.", "changed_orbitals": "An atom's p, d or f electrons moved to other orbitals or atoms between two SCF runs.", "changed_spin": "The magnetic moment of an atom or the cell changed by 0.5 Bohr magnetons between two SCF runs.", "neb_electronic_states": "The barrier may be based on energies from two different electronic states.", "neb_end_point": "The first end point has a residual force of 0.259 eV/Å, so the barrier from this end point is underestimated."}, "run_times": ["a first look at one charge, with several r²SCAN relaxations side by side, in our DFT code (97 atoms): 583 s on 16 vCPUs (AMD EPYC).", "a stretch of the search, which is many r²SCAN relaxations and elastic bands, in our DFT code, 6 runs (97 atoms): 4,062 to 6,906 s each on 16 vCPUs (AMD EPYC, Intel Xeon).", "r²SCAN single point, in our DFT code, 6 runs (97 atoms): 20 to 41 s each on 16 vCPUs (AMD EPYC, Intel Xeon).", "a stretch of the search, which is many r²SCAN relaxations and elastic bands, in our DFT code, 2 runs (325 atoms): 784 to 6,811 s each on 32 vCPUs (AMD EPYC).", "r²SCAN single point, at the higher cutoff and on the finer mesh, in our DFT code, 2 runs (325 atoms): 299 to 380 s each on 16 vCPUs (AMD EPYC).", "relaxations in r²SCAN and then in HSE06, in our DFT code (97 atoms): 242 s on 16 vCPUs (AMD EPYC).", "elastic bands in r²SCAN and then in HSE06, with their ends' relaxations, in our DFT code (97 atoms): 1,248 s on 16 vCPUs (AMD EPYC).", "HSE06 single point, in our DFT code (97 atoms): 126 s on 16 vCPUs (AMD EPYC)."]}